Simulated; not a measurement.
{"material": "amorphous Ta₀.₉Nb₀.₁O₂.₅ on Si", "family": "amorphous insulators on silicon, germanium and other cubic channels", "design": {"channel": "Si", "host": "Ta", "guest": "Nb", "share": 0.1, "nitrogen": 0}, "what": "one periodic stack of amorphous Ta₀.₉Nb₀.₁O₂.₅ and Si(001), with two interfaces", "formula": "Nb3Ta27O91Si88", "method": "A stack is periodic, with two abrupt interfaces on Si(001), and has no native oxide, interlayer, hydrogen or fixed charge. The insulator has just enough extra anions to take the electrons of the faces' cut bonds. The insulator was melted and quenched between the faces by the learned potential PET-MAD, with every mass set to 25 u, under restraints that keep the channel whole, its back bonds free of anions, the anions apart and the film unpolarised. Then r²SCAN relaxed it for up to about eight steps at one k-point, with the channel's inner planes held, and lined up the two sides by the potentials at their atoms. The insulator's edges are medians over 6 cells of the glass alone, which PET-MAD quenched and r²SCAN relaxed. They are from PBE0 with 1/ε∞ of exact exchange, in one snapshot of PET-MAD's zero-point and 300 K vibrations. The channel's edges are HSE06's at r²SCAN's lattice, with the valence edge raised as spin–orbit coupling raises r²SCAN's. The code is our DFT code, but for the channel's lattice and spin–orbit shift and the glass's ε∞, which are VASP's.", "check_against_measurements": {"summary": "This method failed its check, against internal photoemission from one group on 12 channels and photoemission from seven groups on silicon. Between channels, a change in the insulator's conduction edge over the channel's valence edge was 0.68 eV off (root mean square), where 0.5 was allowed and predicting no change gives 0.70. A change of insulator was 0.69 eV off for electrons, against 0.64, and 0.87 for holes, against 0.92. Without silica, both were about twice as far off as predicting no change. Against internal photoemission, the conduction edges of insulators other than silica lay 0.5 eV too low on silicon, on average, and 0.5 eV too high on germanium. Barriers for holes were 0.7 eV too high on average, and Al₂O₃'s and HfO₂'s on silicon 0.9 to 2.3 eV too high. Nine of the alloy channels weren't compared, SiGe among them. The channel's gap, which the barrier for electrons subtracts, is unchecked, as are the density, the permittivity and the bonds.", "properties": {}}, "caveats": ["The potential feels no long-range field, and it sets where the ions near the interface end up, and so the interface's dipole. Melting eight pairs again in r²SCAN moved their mean barriers by up to 0.7 eV, and the standard errors leave that out.", "A stack has a gap if r²SCAN gives it over 0.3 eV at its one k-point. The others are averaged in, and the mean is unsound if they are the majority.", "By our own rule, a cell is partly crystallised if its cations' strongest Bragg peak is over half a perfect crystal's. Glassy ones have 0.15 to 0.4 of it, and some lie between.", "The hybrid's gaps of these glasses can miss those of real films by about 2 eV either way. Silica's is 9.9 eV against a measured 8.9 (Afanas'ev and Stesmans, 2000)."], "against_photoemission": "This very pair wasn't compared. In the check's Ta₂O₅ on Si, the barrier for holes is 0.53 eV above one group's measured value. This design may miss by another amount.", "this_stack": {"electron_barrier_ev": 0.386, "hole_barrier_ev": 3.947, "r2scan_gap_at_one_k_point_ev": 0.205}, "mean_of_all_stacks": {"electron_barrier_ev": 0.449, "hole_barrier_ev": 3.884, "percent_with_a_gap": 70.0}, "partly_crystallised": false, "strongest_bragg_peak_of_the_cations": 0.255, "mean_atom_of_the_channel_faces": {"bonds_to_insulator_anions": 2.125, "bonds_to_insulator_cations": 0.0, "bonds_along_the_face": 0.0, "share_with_under_four_bonds": 0.062}, "largest_force_left_ev_angstrom": 0.091, "quench_ps": 14.1, "structure_from_learned_potential": {"lattice_angstrom": [[10.88, 0.0, 0.0], [0.0, 10.88, 0.0], [0.0, 0.0, 30.975]], "sites_fractional": [["Si", 0.0082, 0.0292, 0.4388], ["Si", 0.2255, 0.2286, 0.4461], ["Si", 0.0625, 0.5194, 0.4628], ["Si", 0.2173, 0.7438, 0.437], ["Si", 0.521, 0.0196, 0.4403], ["Si", 0.7171, 0.225, 0.427], ["Si", 0.5143, 0.5004, 0.4309], ["Si", 0.6961, 0.7064, 0.4521], ["Si", 0.1209, 0.3833, 0.4031], ["Si", 0.3701, 0.1245, 0.3995], ["Si", 0.1132, 0.8831, 0.3946], ["Si", 0.3692, 0.6296, 0.3964], ["Si", 0.6183, 0.3701, 0.3863], ["Si", 0.875, 0.1276, 0.3921], ["Si", 0.6311, 0.8672, 0.3992], ["Si", 0.8555, 0.6394, 0.3947], ["Si", 0.0029, 0.2597, 0.353], ["Si", 0.2492, 0.0013, 0.3525], ["Si", 0.9943, 0.749, 0.3514], ["Si", 0.2476, 0.4984, 0.3536], ["Si", 0.4886, 0.2394, 0.3497], ["Si", 0.7481, 0.994, 0.3518], ["Si", 0.4994, 0.7521, 0.3527], ["Si", 0.7537, 0.5012, 0.3497], ["Si", 0.125, 0.125, 0.3073], ["Si", 0.375, 0.375, 0.3073], ["Si", 0.125, 0.625, 0.3073], ["Si", 0.375, 0.875, 0.3073], ["Si", 0.625, 0.125, 0.3073], ["Si", 0.875, 0.375, 0.3073], ["Si", 0.625, 0.625, 0.3073], ["Si", 0.875, 0.875, 0.3073], ["Si", 0.0, 0.0, 0.2634], ["Si", 0.25, 0.25, 0.2634], ["Si", 0.0, 0.5, 0.2634], ["Si", 0.25, 0.75, 0.2634], ["Si", 0.5, 0.0, 0.2634], ["Si", 0.75, 0.25, 0.2634], ["Si", 0.5, 0.5, 0.2634], ["Si", 0.75, 0.75, 0.2634], ["Si", 0.125, 0.375, 0.2195], ["Si", 0.375, 0.125, 0.2195], ["Si", 0.125, 0.875, 0.2195], ["Si", 0.375, 0.625, 0.2195], ["Si", 0.625, 0.375, 0.2195], ["Si", 0.875, 0.125, 0.2195], ["Si", 0.625, 0.875, 0.2195], ["Si", 0.875, 0.625, 0.2195], ["Si", 0.0, 0.25, 0.1756], ["Si", 0.25, 0.0, 0.1756], ["Si", 0.0, 0.75, 0.1756], ["Si", 0.25, 0.5, 0.1756], ["Si", 0.5, 0.25, 0.1756], ["Si", 0.75, 0.0, 0.1756], ["Si", 0.5, 0.75, 0.1756], ["Si", 0.75, 0.5, 0.1756], ["Si", 0.125, 0.125, 0.1317], ["Si", 0.375, 0.375, 0.1317], ["Si", 0.125, 0.625, 0.1317], ["Si", 0.375, 0.875, 0.1317], ["Si", 0.625, 0.125, 0.1317], ["Si", 0.875, 0.375, 0.1317], ["Si", 0.625, 0.625, 0.1317], ["Si", 0.875, 0.875, 0.1317], ["Si", 0.9982, 0.0016, 0.0858], ["Si", 0.2539, 0.2486, 0.0876], ["Si", 0.9968, 0.4985, 0.0895], ["Si", 0.2491, 0.7597, 0.0853], ["Si", 0.4966, 0.0026, 0.0879], ["Si", 0.7453, 0.2578, 0.0863], ["Si", 0.4952, 0.5017, 0.0858], ["Si", 0.7497, 0.7541, 0.0888], ["Si", 0.1269, 0.3801, 0.0467], ["Si", 0.3681, 0.1166, 0.0434], ["Si", 0.1283, 0.8886, 0.0373], ["Si", 0.3742, 0.6348, 0.0414], ["Si", 0.6145, 0.376, 0.0392], ["Si", 0.8722, 0.1316, 0.0436], ["Si", 0.6304, 0.8842, 0.0451], ["Si", 0.8679, 0.6202, 0.0471], ["Si", 0.0207, 0.2401, 0.0036], ["Si", 0.1735, 0.0146, 0.9711], ["Si", 0.0113, 0.7265, 0.0065], ["Si", 0.2196, 0.5296, 0.0025], ["Si", 0.5012, 0.2239, 0.9971], ["Si", 0.7241, 0.0338, 0.9991], ["Si", 0.5259, 0.7451, 0.0016], ["Si", 0.7216, 0.5315, 0.9988], ["O", 0.2624, 0.4624, 0.9584], ["Ta", 0.4219, 0.9196, 0.9127], ["O", 0.3343, 0.0915, 0.5656], ["O", 0.4848, 0.8239, 0.5682], ["O", 0.265, 0.2698, 0.4956], ["O", 0.3343, 0.7392, 0.8047], ["O", 0.3388, 0.9134, 0.6674], ["O", 0.796, 0.9826, 0.9561], ["O", 0.831, 0.9679, 0.8715], ["O", 0.7002, 0.3178, 0.8976], ["O", 0.7615, 0.7988, 0.6159], ["O", 0.3723, 0.963, 0.8519], ["Ta", 0.3228, 0.9208, 0.7975], ["Ta", 0.3178, 0.3595, 0.9128], ["O", 0.5092, 0.6543, 0.8571], ["O", 0.8366, 0.4477, 0.6403], ["O", 0.1288, 0.1546, 0.9811], ["O", 0.4304, 0.2785, 0.8707], ["Ta", 0.8302, 0.5811, 0.5348], ["Ta", 0.0233, 0.8827, 0.7603], ["O", 0.3476, 0.4963, 0.878], ["Ta", 0.7926, 0.3041, 0.6052], ["O", 0.9346, 0.6601, 0.5719], ["O", 0.1616, 0.2577, 0.8055], ["O", 0.6221, 0.6384, 0.9851], ["O", 0.3237, 0.777, 0.9017], ["Ta", 0.916, 0.8982, 0.9224], ["Ta", 0.8536, 0.1677, 0.7591], ["Nb", 0.9619, 0.7901, 0.6178], ["O", 0.4647, 0.9668, 0.4857], ["O", 0.7017, 0.2332, 0.7351], ["O", 0.1744, 0.4934, 0.4977], ["Ta", 0.283, 0.2475, 0.7577], ["O", 0.9126, 0.5101, 0.7356], ["O", 0.9686, 0.9188, 0.5712], ["O", 0.8696, 0.8396, 0.7319], ["O", 0.9288, 0.7796, 0.9667], ["O", 0.4898, 0.1347, 0.6835], ["O", 0.942, 0.239, 0.6247], ["Ta", 0.5194, 0.5826, 0.6984], ["O", 0.937, 0.7593, 0.884], ["O", 0.3706, 0.6758, 0.6914], ["O", 0.6678, 0.4563, 0.7044], ["O", 0.9869, 0.0461, 0.7663], ["Nb", 0.7657, 0.8522, 0.6834], ["O", 0.3891, 0.6239, 0.5254], ["O", 0.5468, 0.6063, 0.6357], ["O", 0.0746, 0.1587, 0.5441], ["O", 0.6065, 0.4437, 0.8197], ["O", 0.931, 0.0085, 0.4849], ["Ta", 0.3154, 0.6596, 0.8584], ["Ta", 0.9658, 0.6376, 0.8426], ["O", 0.673, 0.6358, 0.5595], ["Ta", 0.8163, 0.546, 0.6884], ["O", 0.1382, 0.8947, 0.715], ["O", 0.1448, 0.6639, 0.7233], ["Ta", 0.8618, 0.3688, 0.9164], ["Ta", 0.0944, 0.5132, 0.7425], ["O", 0.9059, 0.2797, 0.7989], ["O", 0.8033, 0.157, 0.5623], ["O", 0.9151, 0.6772, 0.6628], ["O", 0.7955, 0.706, 0.4914], ["Ta", 0.5887, 0.3008, 0.8519], ["O", 0.2385, 0.4264, 0.7525], ["Ta", 0.5689, 0.2889, 0.7012], ["O", 0.9893, 0.7327, 0.7937], ["Ta", 0.2412, 0.2192, 0.5622], ["O", 0.0465, 0.4865, 0.8047], ["Ta", 0.689, 0.9757, 0.8383], ["Ta", 0.6028, 0.7356, 0.6024], ["O", 0.1137, 0.6289, 0.9875], ["Ta", 0.9371, 0.0641, 0.5428], ["O", 0.4852, 0.8301, 0.9603], ["O", 0.2779, 0.8019, 0.481], ["O", 0.453, 0.2785, 0.7512], ["O", 0.4496, 0.4244, 0.4708], ["O", 0.5666, 0.7525, 0.4797], ["O", 0.6965, 0.6825, 0.6963], ["O", 0.625, 0.1276, 0.4508], ["O", 0.4275, 0.2783, 0.9552], ["O", 0.2024, 0.2089, 0.7064], ["O", 0.9367, 0.2432, 0.8794], ["O", 0.7674, 0.0346, 0.7875], ["Ta", 0.6226, 0.6348, 0.8147], ["O", 0.4447, 0.9064, 0.748], ["O", 0.5463, 0.6207, 0.7593], ["O", 0.5771, 0.9655, 0.8907], ["O", 0.3081, 0.0836, 0.7749], ["O", 0.6137, 0.1278, 0.9824], ["O", 0.1457, 0.6407, 0.8581], ["O", 0.6752, 0.9801, 0.7065], ["O", 0.1187, 0.1232, 0.4519], ["O", 0.1697, 0.3112, 0.8895], ["O", 0.154, 0.9036, 0.8031], ["Ta", 0.4932, 0.965, 0.6939], ["O", 0.9559, 0.4742, 0.8803], ["O", 0.3046, 0.0168, 0.9434], ["O", 0.9386, 0.507, 0.4913], ["O", 0.9461, 0.3062, 0.9638], ["O", 0.6581, 0.2758, 0.6414], ["O", 0.7922, 0.6085, 0.8295], ["O", 0.6519, 0.8188, 0.8161], ["O", 0.083, 0.4294, 0.6853], ["O", 0.6157, 0.1456, 0.8307], ["O", 0.0956, 0.6601, 0.449], ["Nb", 0.0437, 0.3289, 0.8408], ["O", 0.947, 0.2113, 0.708], ["O", 0.6413, 0.5661, 0.4477], ["Ta", 0.2331, 0.7821, 0.6815], ["Ta", 0.0714, 0.2668, 0.6684], ["O", 0.453, 0.4277, 0.6886], ["O", 0.7905, 0.418, 0.5575], ["O", 0.18, 0.2419, 0.6198], ["O", 0.9117, 0.9198, 0.6546], ["Ta", 0.4345, 0.8056, 0.5099], ["O", 0.5692, 0.849, 0.6547], ["Ta", 0.3362, 0.4655, 0.5148], ["O", 0.0688, 0.9691, 0.9338], ["O", 0.3408, 0.3745, 0.5654], ["O", 0.7844, 0.4883, 0.9532], ["O", 0.136, 0.766, 0.6318]]}, "structure_after_r2scan": {"lattice_angstrom": [[10.88, 0.0, 0.0], [0.0, 10.88, 0.0], [0.0, 0.0, 30.975]], "sites_fractional": [["Si", 0.0102, 0.0304, 0.435], ["Si", 0.2318, 0.2215, 0.4449], ["Si", 0.0764, 0.5105, 0.4607], ["Si", 0.2259, 0.7374, 0.4365], ["Si", 0.5305, 0.0209, 0.4408], ["Si", 0.7362, 0.2361, 0.447], ["Si", 0.5251, 0.4904, 0.4299], ["Si", 0.7074, 0.6996, 0.4502], ["Si", 0.1267, 0.3768, 0.4013], ["Si", 0.3784, 0.1227, 0.3982], ["Si", 0.1195, 0.8801, 0.3949], ["Si", 0.3776, 0.6236, 0.3966], ["Si", 0.6354, 0.3529, 0.3907], ["Si", 0.865, 0.1362, 0.3948], ["Si", 0.6346, 0.8681, 0.3974], ["Si", 0.8562, 0.6374, 0.3937], ["Si", 0.9997, 0.2546, 0.3531], ["Si", 0.2514, 0.0015, 0.3522], ["Si", 0.9965, 0.7502, 0.3517], ["Si", 0.2502, 0.4983, 0.3532], ["Si", 0.4957, 0.2447, 0.35], ["Si", 0.7532, 0.9984, 0.3518], ["Si", 0.501, 0.7516, 0.3524], ["Si", 0.7497, 0.4963, 0.3505], ["Si", 0.125, 0.125, 0.3073], ["Si", 0.375, 0.375, 0.3073], ["Si", 0.125, 0.625, 0.3073], ["Si", 0.375, 0.875, 0.3073], ["Si", 0.625, 0.125, 0.3073], ["Si", 0.875, 0.375, 0.3073], ["Si", 0.625, 0.625, 0.3073], ["Si", 0.875, 0.875, 0.3073], ["Si", 0.0, 0.0, 0.2634], ["Si", 0.25, 0.25, 0.2634], ["Si", 0.0, 0.5, 0.2634], ["Si", 0.25, 0.75, 0.2634], ["Si", 0.5, 0.0, 0.2634], ["Si", 0.75, 0.25, 0.2634], ["Si", 0.5, 0.5, 0.2634], ["Si", 0.75, 0.75, 0.2634], ["Si", 0.125, 0.375, 0.2195], ["Si", 0.375, 0.125, 0.2195], ["Si", 0.125, 0.875, 0.2195], ["Si", 0.375, 0.625, 0.2195], ["Si", 0.625, 0.375, 0.2195], ["Si", 0.875, 0.125, 0.2195], ["Si", 0.625, 0.875, 0.2195], ["Si", 0.875, 0.625, 0.2195], ["Si", 0.0, 0.25, 0.1756], ["Si", 0.25, 0.0, 0.1756], ["Si", 0.0, 0.75, 0.1756], ["Si", 0.25, 0.5, 0.1756], ["Si", 0.5, 0.25, 0.1756], ["Si", 0.75, 0.0, 0.1756], ["Si", 0.5, 0.75, 0.1756], ["Si", 0.75, 0.5, 0.1756], ["Si", 0.125, 0.125, 0.1317], ["Si", 0.375, 0.375, 0.1317], ["Si", 0.125, 0.625, 0.1317], ["Si", 0.375, 0.875, 0.1317], ["Si", 0.625, 0.125, 0.1317], ["Si", 0.875, 0.375, 0.1317], ["Si", 0.625, 0.625, 0.1317], ["Si", 0.875, 0.875, 0.1317], ["Si", 0.0011, 0.9971, 0.0864], ["Si", 0.257, 0.2443, 0.0876], ["Si", 0.9963, 0.4985, 0.0909], ["Si", 0.2519, 0.7544, 0.0856], ["Si", 0.4964, 0.0018, 0.0867], ["Si", 0.7485, 0.2555, 0.0867], ["Si", 0.4991, 0.4987, 0.0856], ["Si", 0.7514, 0.7521, 0.0892], ["Si", 0.124, 0.3756, 0.0501], ["Si", 0.3644, 0.1114, 0.0389], ["Si", 0.1265, 0.8766, 0.0387], ["Si", 0.3767, 0.6285, 0.0408], ["Si", 0.6213, 0.373, 0.0387], ["Si", 0.8762, 0.1285, 0.0447], ["Si", 0.6326, 0.8803, 0.0453], ["Si", 0.8698, 0.6182, 0.0476], ["Si", 0.024, 0.2376, 0.0049], ["Si", 0.2019, 0.0192, 0.9831], ["Si", 0.0157, 0.7159, 0.0062], ["Si", 0.2197, 0.516, 0.0054], ["Si", 0.5133, 0.2187, 0.9979], ["Si", 0.7338, 0.0268, 0.0005], ["Si", 0.5308, 0.7392, 0.0019], ["Si", 0.7289, 0.5287, 0.9992], ["O", 0.2574, 0.426, 0.9653], ["Ta", 0.432, 0.9228, 0.914], ["O", 0.3514, 0.0793, 0.562], ["O", 0.501, 0.8195, 0.5668], ["O", 0.2721, 0.2595, 0.4948], ["O", 0.3868, 0.7452, 0.8103], ["O", 0.3632, 0.9084, 0.6683], ["O", 0.8141, 0.977, 0.9589], ["O", 0.8478, 0.9581, 0.874], ["O", 0.7177, 0.3243, 0.8966], ["O", 0.7799, 0.7908, 0.6119], ["O", 0.3794, 0.9682, 0.854], ["Ta", 0.3624, 0.9198, 0.7968], ["Ta", 0.3363, 0.3602, 0.916], ["O", 0.5365, 0.6188, 0.8559], ["O", 0.845, 0.4514, 0.6372], ["O", 0.135, 0.1548, 0.9842], ["O", 0.4488, 0.3127, 0.8659], ["Ta", 0.8437, 0.5716, 0.5315], ["Ta", 0.0453, 0.864, 0.7543], ["O", 0.375, 0.5187, 0.9009], ["Ta", 0.8092, 0.2987, 0.6032], ["O", 0.9502, 0.6515, 0.5687], ["O", 0.1807, 0.2498, 0.8032], ["O", 0.6281, 0.634, 0.9847], ["O", 0.3389, 0.7779, 0.9005], ["Ta", 0.9396, 0.8949, 0.9262], ["Ta", 0.8752, 0.1474, 0.7573], ["Nb", 0.9842, 0.7814, 0.6121], ["O", 0.4671, 0.9599, 0.4841], ["O", 0.7306, 0.2272, 0.7321], ["O", 0.1888, 0.4897, 0.4962], ["Ta", 0.3112, 0.2475, 0.7586], ["O", 0.934, 0.5083, 0.7325], ["O", 0.9843, 0.9097, 0.567], ["O", 0.8903, 0.8262, 0.7268], ["O", 0.9341, 0.7614, 0.9643], ["O", 0.5136, 0.1337, 0.6837], ["O", 0.9631, 0.2553, 0.6259], ["Ta", 0.5359, 0.5808, 0.697], ["O", 0.9842, 0.7627, 0.8831], ["O", 0.3869, 0.6737, 0.6938], ["O", 0.6876, 0.4544, 0.7035], ["O", 0.0021, 0.0185, 0.7702], ["Nb", 0.7868, 0.848, 0.6777], ["O", 0.4041, 0.616, 0.5266], ["O", 0.5566, 0.6061, 0.6348], ["O", 0.0878, 0.1481, 0.5437], ["O", 0.6535, 0.4355, 0.8137], ["O", 0.9391, 0.0002, 0.4821], ["Ta", 0.3487, 0.6537, 0.861], ["Ta", 0.996, 0.6371, 0.8439], ["O", 0.6865, 0.6229, 0.559], ["Ta", 0.8357, 0.5455, 0.6857], ["O", 0.1404, 0.8924, 0.7031], ["O", 0.1587, 0.6647, 0.7214], ["Ta", 0.8781, 0.3747, 0.9162], ["Ta", 0.1147, 0.509, 0.7409], ["O", 0.9324, 0.2621, 0.7944], ["O", 0.8221, 0.146, 0.5665], ["O", 0.9365, 0.6744, 0.659], ["O", 0.8053, 0.6981, 0.491], ["Ta", 0.6111, 0.3045, 0.8495], ["O", 0.2609, 0.4276, 0.7534], ["Ta", 0.595, 0.2893, 0.7008], ["O", 0.0166, 0.7277, 0.793], ["Ta", 0.2565, 0.2057, 0.5602], ["O", 0.0617, 0.479, 0.8025], ["Ta", 0.7066, 0.9698, 0.8417], ["Ta", 0.6185, 0.7288, 0.5993], ["O", 0.117, 0.6156, 0.9876], ["Ta", 0.9491, 0.0566, 0.5393], ["O", 0.4919, 0.8262, 0.9606], ["O", 0.2858, 0.7881, 0.4818], ["O", 0.4832, 0.283, 0.7519], ["O", 0.4583, 0.4176, 0.4709], ["O", 0.5803, 0.7515, 0.4792], ["O", 0.715, 0.68, 0.6921], ["O", 0.6298, 0.1229, 0.4559], ["O", 0.4505, 0.2697, 0.9524], ["O", 0.2347, 0.206, 0.7078], ["O", 0.9541, 0.2495, 0.8771], ["O", 0.7795, 0.0301, 0.7892], ["Ta", 0.6515, 0.6262, 0.8133], ["O", 0.4844, 0.9093, 0.7478], ["O", 0.576, 0.6184, 0.7579], ["O", 0.5906, 0.9601, 0.8916], ["O", 0.3484, 0.0884, 0.7778], ["O", 0.623, 0.1191, 0.9829], ["O", 0.1823, 0.6247, 0.8522], ["O", 0.7055, 0.9811, 0.7024], ["O", 0.1231, 0.1193, 0.4513], ["O", 0.1935, 0.3262, 0.8832], ["O", 0.2015, 0.8846, 0.7863], ["Ta", 0.5209, 0.9644, 0.6923], ["O", 0.9785, 0.4788, 0.881], ["O", 0.3154, 0.0154, 0.9455], ["O", 0.9534, 0.4975, 0.49], ["O", 0.9543, 0.2998, 0.9628], ["O", 0.6758, 0.2744, 0.6409], ["O", 0.8215, 0.6144, 0.8307], ["O", 0.6663, 0.8117, 0.8201], ["O", 0.1055, 0.4121, 0.6869], ["O", 0.6324, 0.1415, 0.8354], ["O", 0.1038, 0.6525, 0.447], ["Nb", 0.065, 0.3265, 0.8389], ["O", 0.9789, 0.1727, 0.706], ["O", 0.6462, 0.5612, 0.4494], ["Ta", 0.2498, 0.7804, 0.6775], ["Ta", 0.0958, 0.2489, 0.6683], ["O", 0.4723, 0.4252, 0.6879], ["O", 0.8045, 0.4076, 0.5555], ["O", 0.1989, 0.2163, 0.62], ["O", 0.931, 0.9133, 0.6489], ["Ta", 0.4454, 0.7998, 0.5084], ["O", 0.5947, 0.8485, 0.6524], ["Ta", 0.3485, 0.4595, 0.5148], ["O", 0.0849, 0.9629, 0.9433], ["O", 0.3492, 0.3625, 0.5649], ["O", 0.7991, 0.4897, 0.954], ["O", 0.1598, 0.7583, 0.626]]}, "definitions": "The barrier for holes is the channel's valence edge less the insulator's, and that for electrons is the insulator's conduction edge less the channel's. By our own rule, the glass's valence edge passes over one filled level for every 20 anions, which in oxides usually puts it 0.2 to 0.7 eV under the highest, and with nitrogen can put it further. Its conduction edge passes over up to as many empty levels that are spread over fewer than ten atoms.", "run_times": ["r²SCAN and HSE06 on the channel's crystal in our DFT code (8 atoms): 26 s on 16 vCPUs (Intel Xeon).", "melt, quench and vibrations of the glass with PET-MAD, 6 runs (98 atoms): 965 to 2,458 s each on 4 vCPUs (AMD EPYC, Intel Xeon).", "r²SCAN relaxation of the glass in our DFT code, 6 runs (98 atoms): 195 to 579 s each on 16 vCPUs (AMD EPYC, Intel Xeon).", "levels of the glass in our DFT code, once with HSE06 and twice with dielectric-dependent PBE0, 6 runs (98 atoms): 255 to 442 s each on 16 vCPUs (AMD EPYC, Intel Xeon).", "melt and quench of the insulator on the channel with PET-MAD, 10 runs (209 atoms): 498 to 1,234 s each on 16 vCPUs (AMD EPYC, Intel Xeon).", "r²SCAN relaxation of the stack in our DFT code, 10 runs (209 atoms): 103 to 604 s each on 16 vCPUs (AMD EPYC, Intel Xeon)."]}